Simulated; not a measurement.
{"material": "KNb₀.₇₅Sb₀.₂₅O₃/BaSn₀.₅Ge₀.₅O₃ on GdScO₃(001)", "family": "junctions of perovskite oxides", "design": {"substrate": "GdScO3", "face": "001", "first": "KNb0.75Sb0.25O3", "second": "BaSn0.5Ge0.5O3"}, "junction": "KNb₀.₇₅Sb₀.₂₅O₃/BaSn₀.₅Ge₀.₅O₃ on GdScO₃(001)", "structure": "perovskite", "substrate": "GdScO₃", "face": "(001)", "method": {"program": "dft", "version": "0.2.0 for most permittivities and relaxations of superlattices", "settings": "PAW at 520 eV. Each layer is relaxed in r²SCAN as a strained bulk crystal. Its band edges are those of a dielectric-dependent hybrid, which is PBE0 with its share of exact exchange set once to the inverse of the layer's electronic permittivity in r²SCAN. r²SCAN adds the shifts from a finer k-mesh and from spin–orbit coupling. The potentials at the atoms of an r²SCAN superlattice line up the two layers, whose middles are held while the interfaces relax, and the barriers are the mean of its two interfaces'."}, "check_against_measurements": {"summary": "The barrier for holes was compared with five measured junctions (Schafranek et al., 2011; Treske et al., 2015; Baniecki et al., 2017; Kim et al., 2019; Hoffmann et al., 2026), which are too few for a verdict. Two of the five are photoemission values that their authors think 0.3 and 0.4 eV too small, and two more junctions were left out since laboratories disagree. Its mean error was 0.58 eV in a value, more than the measured values' mean size of 0.34 eV, and 0.43 eV in a change between two junctions, which beats predicting no change (0.73 eV) only through one of the five. Two barriers calculated as 1.1 eV were measured as 0.16 and 0.30 eV, and one calculated as −0.54 eV as 0.15 eV. HSE06, which hadn't been chosen beforehand, did better on the same five, with 0.37 eV in a value and 0.16 eV in a change. The barrier for electrons did worse than predicting no change, with a mean error of 1.2 eV on six junctions, whose values were derived from valence offsets and gaps, or from tunnelling fits that their authors call underestimates (Kim et al., 2017 and 2019; Cho et al., 2021). Alloys and the gaps are unchecked.", "properties": {"barrier for holes": {"bar": "missed, with too few cases, an error in a change of 0.43 eV, against a bar of 0.35 and 0.73 for predicting no change, and an error in a value of 0.58 eV, against a bar of 0.17", "least_change_taken_as_resolved": "0.75 eV"}}, "failed": {"barrier for electrons": "an error in a change of 0.83 eV, against a bar of 0.13 and 0.27 for predicting no change"}}, "warnings": "An alloy is one small ordered cell, the interfaces are undoped, and the atoms don't vibrate. Whether a layer could be grown, or would relax its strain, separate or take another structure, is untested. Each bulk layer keeps a centre of inversion, so a ferroelectric is calculated unpolarised. The superlattice's free planes can polarise. In five junctions with a titanate, barring their moves in the plane changed the r²SCAN line-up by up to 0.05 eV. Relaxed in the DFT code's r²SCAN, eleven alloys' lattice constants lay from 0.1% below to 0.8% above the interpolated ones, so an alloy's strains can be out by that much. Two B cations in equal amounts are in rock-salt order, whose gap may be far from a random alloy's. The layers share an AO plane at one interface and a BO₂ plane at the other, and the barriers are the mean of the two. Those planes leave no charge even where the cations' valences differ, so any electron gas is left out.", "definitions": "The barrier for electrons is the second layer's conduction edge less the first's, and that for holes is the first's valence edge less the second's. Of the four methods, the last is the result, and the only one that the check against measurements speaks of. The substrate only sets the lattice in the plane. Strain is positive under tension, against a lattice that in an alloy is interpolated linearly between calculated ones.", "barriers_from_the_first_layer_into_the_second_eV": {"r²SCAN": {"electrons": -0.888, "holes": -0.165}, "HSE06": {"electrons": -0.913, "holes": -0.035}, "dielectric-dependent hybrid": {"electrons": -0.942, "holes": 0.034}, "that hybrid with spin–orbit coupling": {"electrons": -0.935, "holes": 0.035}}, "calculated_alignment": "between straddling and staggered, as one barrier is under 0.1 eV", "layers": [{"material": "KNb₀.₇₅Sb₀.₂₅O₃", "is_an_ordered_model_of_an_alloy": true, "strains_along_the_cell_vectors_in_the_plane_percent": [-0.69, -0.69], "principal_strains_in_the_plane_percent": [-0.69, -0.69], "strain_along_the_growth_percent": 0.24, "mean_bonds_A": {"Nb–O": 1.987, "Sb–O": 1.986}, "mean_B_O_B_angles_degrees": {"in the plane": 180.0, "across the plane": 180.0}, "electronic_permittivity_r2scan": 5.03, "share_of_exact_exchange": 0.199, "orbitals_of_the_edges_r2scan": {"valence": {"O 2p": 1.0}, "conduction": {"Nb 4d": 1.0}}, "gap_eV": {"r²SCAN": 2.055, "HSE06": 2.947, "dielectric-dependent hybrid": 3.258, "that hybrid with spin–orbit coupling": 3.253}, "structure_before_relaxing_A": {"symbols": ["O", "O", "O", "O", "O", "O", "O", "O", "O", "O", "O", "O", "Nb", "Nb", "Nb", "Sb", "K", "K", "K", "K"], "cell": [[5.601, 0.0, 0.0], [0.0, 5.601, 0.0], [0.0, 0.0, 8.009276]], "positions": [[1.260225, 1.540275, -0.200236], [4.060725, 1.260225, 0.200236], [1.540275, 4.340775, -0.200236], [4.340775, 4.060725, 0.200236], [0.280044, 0.0, 2.002319], [2.520456, 2.8005, 2.002319], [1.260225, 1.540275, 4.204874], [4.060725, 1.260225, 3.804402], [1.540275, 4.340775, 4.204874], [4.340775, 4.060725, 3.804402], [-0.280044, 0.0, 6.006957], [3.080544, 2.8005, 6.006957], [0.0, 0.0, 0.0], [2.8005, 2.8005, 0.0], [0.0, 0.0, 4.004638], [2.8005, 2.8005, 4.004638], [2.8005, 0.0, 2.002319], [0.0, 2.8005, 2.002319], [2.8005, 0.0, 6.006957], [0.0, 2.8005, 6.006957]]}, "structure_after_relaxing_A": {"symbols": ["O", "O", "O", "O", "O", "O", "O", "O", "O", "O", "O", "O", "Nb", "Nb", "Nb", "Sb", "K", "K", "K", "K"], "cell": [[5.601, 0.0, 0.0], [0.0, 5.601, 0.0], [1e-05, 2.6e-05, 7.994946]], "positions": [[1.400488, 1.400586, 7.994943], [4.200451, 1.400467, 1.1e-05], [1.400558, 4.200559, 7.994935], [4.200522, 4.20044, 3e-06], [2e-05, 3e-06, 1.998587], [2.800499, 2.80049, 1.99876], [1.400585, 1.400551, 3.997478], [4.200474, 1.400603, 3.997464], [1.400536, 4.200424, 3.997482], [4.200425, 4.200475, 3.997468], [5.600989, 2.3e-05, 5.996359], [2.800511, 2.800537, 5.996186], [0.0, -0.0, 0.0], [2.8005, 2.8005, 0.0], [5e-06, 1.3e-05, 3.997473], [2.800505, 2.800513, 3.997473], [2.800512, -1.7e-05, 1.994118], [9e-06, 2.800507, 1.994111], [2.800498, 4.3e-05, 6.000828], [0.0, 2.80052, 6.000835]]}}, {"material": "BaSn₀.₅Ge₀.₅O₃", "is_an_ordered_model_of_an_alloy": true, "strains_along_the_cell_vectors_in_the_plane_percent": [-1.6, -1.6], "principal_strains_in_the_plane_percent": [-1.6, -1.6], "strain_along_the_growth_percent": 0.93, "mean_bonds_A": {"Sn–O": 2.07, "Ge–O": 1.924}, "mean_B_O_B_angles_degrees": {"in the plane": 180.0, "across the plane": 180.0}, "electronic_permittivity_r2scan": 4.67, "share_of_exact_exchange": 0.214, "orbitals_of_the_edges_r2scan": {"valence": {"O 2p": 1.0}, "conduction": {"O 2s": 0.252, "Sn 5s": 0.407, "Ge 4s": 0.317, "Ba 6s": 0.018}}, "gap_eV": {"r²SCAN": 1.001, "HSE06": 2.0, "dielectric-dependent hybrid": 2.35, "that hybrid with spin–orbit coupling": 2.353}, "structure_before_relaxing_A": {"symbols": ["O", "O", "O", "O", "O", "O", "O", "O", "O", "O", "O", "O", "Sn", "Ge", "Ge", "Sn", "Ba", "Ba", "Ba", "Ba"], "cell": [[5.601, 0.0, 0.0], [0.0, 5.601, 0.0], [0.0, 0.0, 8.127211]], "positions": [[1.260225, 1.540275, -0.203198], [4.060725, 1.260225, 0.203198], [1.540275, 4.340775, -0.203198], [4.340775, 4.060725, 0.203198], [0.280026, 0.0, 2.031803], [2.520474, 2.8005, 2.031803], [1.260225, 1.540275, 4.266803], [4.060725, 1.260225, 3.860407], [1.540275, 4.340775, 4.266803], [4.340775, 4.060725, 3.860407], [-0.280026, 0.0, 6.095408], [3.080526, 2.8005, 6.095408], [0.0, 0.0, 0.0], [2.8005, 2.8005, 0.0], [0.0, 0.0, 4.063605], [2.8005, 2.8005, 4.063605], [2.8005, 0.0, 2.031803], [0.0, 2.8005, 2.031803], [2.8005, 0.0, 6.095408], [0.0, 2.8005, 6.095408]]}, "structure_after_relaxing_A": {"symbols": ["O", "O", "O", "O", "O", "O", "O", "O", "O", "O", "O", "O", "Sn", "Ge", "Ge", "Sn", "Ba", "Ba", "Ba", "Ba"], "cell": [[5.601, 0.0, 0.0], [0.0, 5.601, 0.0], [-0.001064, 0.0, 8.124058]], "positions": [[1.454575, 1.455754, 8.123951], [4.145209, 1.455604, 0.000141], [1.454727, 4.145396, 8.123917], [4.145362, 4.145246, 0.000107], [-0.000172, 8.3e-05, 2.093138], [2.80014, 2.800583, 1.968891], [1.344178, 1.344896, 4.06217], [4.255607, 1.344746, 4.061922], [1.34433, 4.256254, 4.062136], [4.255759, 4.256104, 4.061888], [5.600108, -8.3e-05, 6.03092], [2.799796, 2.800417, 6.155167], [0.0, -0.0, 0.0], [2.8005, 2.8005, 0.0], [-0.000532, -0.0, 4.062029], [2.799968, 2.8005, 4.062029], [2.800254, 4.1e-05, 2.031036], [-0.000285, 2.800541, 2.030993], [2.799683, -4.1e-05, 6.093022], [-0.000778, 2.800459, 6.093064]]}}], "superlattice": {"thicknesses_A": {"BaSn₀.₅Ge₀.₅O₃": 22.3, "KNb₀.₇₅Sb₀.₂₅O₃": 26.0}, "atoms_held": [1, 3, 6, 8, 11, 14, 17, 20, 23, 26, 29, 31, 34, 36, 39, 42, 45, 48, 51, 53, 56, 59, 63, 66, 70, 73, 76, 79, 82, 85, 89, 92, 95, 98, 102, 105, 108, 111, 115, 118], "structure_before_relaxing_A": {"symbols": ["O", "O", "O", "O", "O", "O", "O", "O", "O", "O", "O", "O", "O", "O", "O", "O", "O", "O", "O", "O", "O", "O", "O", "O", "O", "O", "O", "O", "O", "O", "O", "O", "O", "Sn", "Sn", "Sn", "Ge", "Ge", "Ge", "Ge", "Ge", "Sn", "Sn", "Sn", "Ba", "Ba", "Ba", "Ba", "Ba", "Ba", "Ba", "Ba", "Ba", "Ba", "Ba", "O", "O", "O", "O", "O", "O", "O", "O", "O", "O", "O", "O", "O", "O", "O", "O", "O", "O", "O", "O", "O", "O", "O", "O", "O", "O", "O", "O", "O", "O", "O", "O", "O", "O", "O", "O", "O", "O", "O", "Nb", "Nb", "Nb", "Nb", "Nb", "Nb", "Nb", "Nb", "Nb", "Nb", "Sb", "Sb", "Sb", "K", "K", "K", "K", "K", "K", "K", "K", "K", "K", "K", "K", "K"], "cell": [[5.601, 0.0, 0.0], [0.0, 5.601, 0.0], [-0.002894, 8.4e-05, 48.324734]], "positions": [[1.452745, 1.455838, 48.324627], [1.454575, 1.455754, 8.123951], [1.453511, 1.455754, 16.248009], [4.144145, 1.455604, 8.124199], [4.143081, 1.455604, 16.248257], [1.452897, 4.14548, 48.324593], [1.454727, 4.145396, 8.123917], [1.453663, 4.145396, 16.247975], [4.144298, 4.145246, 8.124165], [4.143234, 4.145246, 16.248223], [5.600828, 8.3e-05, 2.093138], [5.599764, 8.3e-05, 10.217196], [5.5987, 8.3e-05, 18.341254], [2.80014, 2.800583, 1.968891], [2.799076, 2.800583, 10.092949], [2.798012, 2.800583, 18.217007], [1.344178, 1.344896, 4.06217], [1.343114, 1.344896, 12.186228], [1.34205, 1.344896, 20.310286], [4.255607, 1.344746, 4.061922], [4.254543, 1.344746, 12.18598], [4.253479, 1.344746, 20.310038], [1.34433, 4.256254, 4.062136], [1.343266, 4.256254, 12.186194], [1.342202, 4.256254, 20.310252], [4.255759, 4.256104, 4.061888], [4.254695, 4.256104, 12.185946], [4.253631, 4.256104, 20.310004], [5.600108, 5.600917, 6.03092], [5.599044, 5.600917, 14.154978], [2.799796, 2.800417, 6.155167], [2.798732, 2.800417, 14.279225], [2.797668, 2.800417, 22.403283], [-0.0, 0.0, 0.0], [5.599936, 5.601, 8.124058], [5.598872, 5.601, 16.248116], [2.799436, 2.8005, 8.124058], [2.798372, 2.8005, 16.248116], [5.600468, 5.601, 4.062029], [5.599404, 5.601, 12.186087], [5.59834, 5.601, 20.310145], [2.799968, 2.8005, 4.062029], [2.798904, 2.8005, 12.186087], [2.79784, 2.8005, 20.310145], [2.800254, 4.1e-05, 2.031036], [2.79919, 4.1e-05, 10.155094], [2.798126, 4.1e-05, 18.279152], [5.600715, 2.800541, 2.030993], [5.599651, 2.800541, 10.155051], [5.598587, 2.800541, 18.279109], [2.799683, 5.600959, 6.093022], [2.798619, 5.600959, 14.21708], [5.600222, 2.800459, 6.093064], [5.599158, 2.800459, 14.217122], [5.598094, 2.800459, 22.34118], [1.397555, 1.400566, 24.339893], [1.397565, 1.400592, 32.334839], [1.397575, 1.400618, 40.329785], [4.197528, 1.400473, 24.339907], [4.197538, 1.400499, 32.334853], [4.197548, 1.400525, 40.329799], [4.200451, 1.400467, 1.1e-05], [1.397625, 4.200539, 24.339885], [1.397635, 4.200565, 32.334831], [1.397645, 4.200591, 40.329777], [4.197599, 4.200446, 24.339899], [4.197609, 4.200472, 32.334845], [4.197619, 4.200498, 40.329791], [4.200522, 4.20044, 3e-06], [5.598097, 5.601009, 26.338483], [5.598107, 5.601035, 34.333429], [5.598117, 5.601061, 42.328375], [2.797576, 2.800496, 26.338656], [2.797586, 2.800522, 34.333602], [2.797596, 2.800548, 42.328548], [1.397662, 1.400557, 28.337374], [1.397672, 1.400583, 36.33232], [1.397682, 1.400609, 44.327266], [4.197551, 1.400609, 28.33736], [4.197561, 1.400635, 36.332306], [4.197571, 1.400661, 44.327252], [1.397613, 4.20043, 28.337378], [1.397623, 4.200456, 36.332324], [1.397633, 4.200482, 44.32727], [4.197502, 4.200481, 28.337364], [4.197512, 4.200507, 36.33231], [4.197522, 4.200533, 44.327256], [5.598056, 5.601003, 22.341309], [5.598066, 5.601029, 30.336255], [5.598076, 5.601055, 38.331201], [5.598086, 8.1e-05, 46.326147], [2.797588, 2.800543, 30.336082], [2.797598, 2.800569, 38.331028], [2.797608, 2.800595, 46.325974], [5.598077, 5.601006, 24.339896], [5.598087, 5.601032, 32.334842], [5.598097, 5.601058, 40.329788], [2.797577, 2.800506, 24.339896], [2.797587, 2.800532, 32.334842], [2.797597, 2.800558, 40.329788], [2.8005, 2.8005, 0.0], [5.598082, 5.601019, 28.337369], [5.598092, 5.601045, 36.332315], [5.598102, 5.601071, 44.327261], [2.797582, 2.800519, 28.337369], [2.797592, 2.800545, 36.332315], [2.797602, 2.800571, 44.327261], [2.797589, 5.600989, 26.334014], [2.797599, 5.601015, 34.32896], [2.797609, 5.601041, 42.323906], [5.598086, 2.800513, 26.334007], [5.598096, 2.800539, 34.328953], [5.598106, 2.800565, 42.323899], [2.797565, 5.601023, 22.345778], [2.797575, 5.601049, 30.340724], [2.797585, 7.5e-05, 38.33567], [2.797595, 0.000101, 46.330616], [5.598077, 2.800526, 30.340731], [5.598087, 2.800552, 38.335677], [5.598097, 2.800578, 46.330623]]}, "structure_after_relaxing_A": {"symbols": ["O", "O", "O", "O", "O", "O", "O", "O", "O", "O", "O", "O", "O", "O", "O", "O", "O", "O", "O", "O", "O", "O", "O", "O", "O", "O", "O", "O", "O", "O", "O", "O", "O", "Sn", "Sn", "Sn", "Ge", "Ge", "Ge", "Ge", "Ge", "Sn", "Sn", "Sn", "Ba", "Ba", "Ba", "Ba", "Ba", "Ba", "Ba", "Ba", "Ba", "Ba", "Ba", "O", "O", "O", "O", "O", "O", "O", "O", "O", "O", "O", "O", "O", "O", "O", "O", "O", "O", "O", "O", "O", "O", "O", "O", "O", "O", "O", "O", "O", "O", "O", "O", "O", "O", "O", "O", "O", "O", "O", "Nb", "Nb", "Nb", "Nb", "Nb", "Nb", "Nb", "Nb", "Nb", "Nb", "Sb", "Sb", "Sb", "K", "K", "K", "K", "K", "K", "K", "K", "K", "K", "K", "K", "K"], "cell": [[5.601, 0.0, 0.0], [0.0, 5.601, 0.0], [-0.002894, 8.4e-05, 48.324734]], "positions": [[1.422776, 1.426298, 48.373218], [1.454575, 1.455754, 8.123951], [1.454885, 1.45537, 16.244591], [4.144145, 1.455604, 8.124199], [4.142187, 1.455212, 16.244689], [1.422928, 4.17502, 48.373184], [1.454727, 4.145396, 8.123917], [1.455037, 4.14578, 16.244557], [4.144298, 4.145246, 8.124165], [4.14234, 4.145638, 16.244655], [5.59943, 8.3e-05, 2.133968], [5.599764, 8.3e-05, 10.217196], [5.599107, 8.3e-05, 18.332841], [2.799028, 2.800583, 2.031913], [2.799076, 2.800583, 10.092949], [2.798526, 2.800583, 18.2141], [1.344834, 1.346099, 4.085433], [1.343114, 1.344896, 12.186228], [1.327261, 1.353055, 20.307395], [4.253633, 1.34613, 4.085251], [4.254543, 1.344746, 12.18598], [4.269514, 1.352915, 20.307337], [1.344986, 4.255051, 4.085399], [1.343266, 4.256254, 12.186194], [1.327413, 4.248094, 20.307361], [4.253785, 4.25472, 4.085217], [4.254695, 4.256104, 12.185946], [4.269666, 4.247935, 20.307303], [5.599752, 5.600917, 6.041465], [5.599044, 5.600917, 14.154978], [2.799755, 2.800417, 6.176072], [2.798732, 2.800417, 14.279225], [2.798341, 2.800417, 22.387784], [-0.001404, -0.0, -0.01563], [5.599936, 5.601, 8.124058], [5.599112, 5.601, 16.246233], [2.799436, 2.8005, 8.124058], [2.798623, 2.8005, 16.246544], [5.59958, 5.601, 4.077614], [5.599404, 5.601, 12.186087], [5.598998, 5.601, 20.289977], [2.799182, 2.8005, 4.105143], [2.798904, 2.8005, 12.186087], [2.798457, 2.8005, 20.298041], [2.798924, 4.1e-05, 2.087053], [2.79919, 4.1e-05, 10.155094], [2.79856, 4.1e-05, 18.29796], [5.599443, 2.800541, 2.087052], [5.599651, 2.800541, 10.155051], [5.599056, 2.800541, 18.268693], [2.79917, 5.600959, 6.112907], [2.798619, 5.600959, 14.21708], [5.599797, 2.800459, 6.112909], [5.599158, 2.800459, 14.217122], [5.598899, 2.800459, 22.244086], [1.388987, 1.411186, 24.339609], [1.397565, 1.400592, 32.334839], [1.397688, 1.401354, 40.318731], [4.207411, 1.411112, 24.33959], [4.197538, 1.400499, 32.334853], [4.196614, 1.400841, 40.319007], [4.173985, 1.426547, 0.048832], [1.389057, 4.189919, 24.339601], [1.397635, 4.200565, 32.334831], [1.397758, 4.199855, 40.318723], [4.207482, 4.189807, 24.339582], [4.197609, 4.200472, 32.334845], [4.196685, 4.200182, 40.318999], [4.174056, 4.174361, 0.048824], [5.598567, 5.601009, 26.331336], [5.598107, 5.601035, 34.333429], [5.597918, 5.601061, 42.312833], [2.798093, 2.800496, 26.351776], [2.797586, 2.800522, 34.333602], [2.797294, 2.800548, 42.303009], [1.398706, 1.400771, 28.337128], [1.397672, 1.400583, 36.33232], [1.401488, 1.405277, 44.30243], [4.197214, 1.400825, 28.337123], [4.197561, 1.400635, 36.332306], [4.192269, 1.405092, 44.301798], [1.398657, 4.200216, 28.337132], [1.397623, 4.200456, 36.332324], [1.401439, 4.195814, 44.302434], [4.197165, 4.200265, 28.337127], [4.197512, 4.200507, 36.33231], [4.19222, 4.196102, 44.301802], [5.598857, 5.601003, 22.341539], [5.598286, 5.601029, 30.332961], [5.598076, 5.601055, 38.331201], [5.596856, 8.1e-05, 46.264876], [2.797788, 2.800543, 30.337614], [2.797598, 2.800569, 38.331028], [2.797415, 2.800595, 46.293008], [5.598708, 5.601006, 24.307183], [5.598087, 5.601032, 32.334842], [5.597332, 5.601058, 40.331888], [2.798214, 2.800506, 24.365839], [2.797587, 2.800532, 32.334842], [2.796821, 2.800558, 40.312222], [2.799141, 2.8005, -0.083159], [5.598432, 5.601019, 28.329289], [5.598092, 5.601045, 36.332315], [5.597928, 5.601071, 44.326693], [2.797935, 2.800519, 28.349376], [2.797592, 2.800545, 36.332315], [2.797478, 2.800571, 44.277158], [2.798101, 5.600989, 26.341182], [2.797599, 5.601015, 34.32896], [2.797006, 5.601041, 42.303027], [5.598621, 2.800513, 26.356392], [5.598096, 2.800539, 34.328953], [5.597302, 2.800565, 42.303034], [2.798403, 5.601023, 22.251756], [2.797763, 5.601049, 30.343149], [2.797585, 7.5e-05, 38.33567], [2.796712, 0.000101, 46.290432], [5.598267, 2.800526, 30.343722], [5.598087, 2.800552, 38.335677], [5.59701, 2.800578, 46.290483]]}}, "run_times": ["r²SCAN relaxation of a strained layer in the DFT code, 4 runs (20 atoms): 26 to 124 s each on 16 vCPUs (Intel Xeon).", "r²SCAN bands and permittivity of a strained layer in the DFT code, 2 runs (20 atoms): 59 to 86 s each on 16 vCPUs (AMD EPYC, Intel Xeon).", "r²SCAN, HSE06, dielectric-dependent hybrid and spin–orbit levels of a strained layer in the DFT code, 2 runs (20 atoms): 131 to 132 s each on 16 vCPUs (AMD EPYC, Intel Xeon).", "r²SCAN relaxation of the superlattice (120 atoms): 155 s on 16 vCPUs (AMD EPYC)."]}